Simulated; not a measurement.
{"formula": "V3O4F2", "space_group": "P1", "property": "magnetocrystalline anisotropy and orbital moments", "method": {"name": "r²SCAN with spin–orbit coupling, by second variation with a local stand-in for r²SCAN's exchange–correlation kernel in the spins' response", "program": "dft", "known_error": "On insulators with first-row d³ or high-spin d⁵ ions in our tests, it missed the measured anisotropy by up to 0.35 meV per magnetic atom."}, "notes": ["The finest k-mesh has 1,536 points, with 111 empty bands and a smearing of 0.1 eV.", "An element's sites are numbered as they come in the structure.", "The remaining notes are on the crystal's structure and ground state.", "In our tests on oxides, the gap in r²SCAN with a U missed measured ones by 0.5 eV on average, and was about as often too wide as too narrow.", "r²SCAN+U can choose the wrong magnetic order, or give one to a crystal that really has none."], "caution": "Some of these results are doubtful; see the notes after them.", "values": {"anisotropy_constant_MJ_per_m3": null}, "structure": {"cell": {"a": 4.604, "b": 5.517, "c": 7.555, "alpha": 85.79, "beta": 87.46, "gamma": 86.85}, "sites": [["V", "1a", 0, 0, 0], ["V", "1a", -0.0061, 0.3296, 0.6551], ["V", "1a", 0.5016, 0.8298, 0.6604], ["V", "1a", 0.5216, 0.1838, 0.3368], ["V", "1a", 0.5397, 0.5304, 0.0068], ["V", "1a", 0.9812, 0.652, 0.3252], ["O", "1a", 0.2998, 0.4853, 0.225], ["O", "1a", 0.3073, 0.8008, 0.8942], ["O", "1a", 0.3117, 0.1307, 0.5657], ["O", "1a", 0.7012, 0.5325, 0.7678], ["O", "1a", 0.6936, 0.2117, 0.0937], ["O", "1a", 0.7181, 0.8629, 0.4283], ["O", "1a", 0.803, 0.7093, 0.0989], ["O", "1a", 0.8101, 0.373, 0.4294], ["F", "1a", 0.1959, 0.3002, 0.8946], ["F", "1a", 0.2009, 0.6297, 0.557], ["F", "1a", 0.2019, 0.9722, 0.2338], ["F", "1a", 0.8071, 0.0285, 0.7631]], "relaxed_in": "r²SCAN+U (U = 1 eV on V)", "starting_structure": "a calculated one from the Materials Project"}, "ground_state": {"method": "r²SCAN+U", "program": "dft", "energy_above_hull_meV_per_atom": 27, "magnetic_order": "ferromagnetic"}, "notes_on_the_results": {"notes": ["None of the figures below is given as a value, since r²SCAN loses the gap that the crystal has in its ground state.", "Spin–orbit coupling is added to the collinear state by second variation. In r²SCAN the spin moments within atomic spheres are V1 1.52, V2 1.49, V3 1.40, V4 1.39, V5 1.04, V6 1.12, O1 −0.07, O2 −0.08, O3 −0.08, O4 −0.08, O5 −0.09, O6 −0.09, O7 −0.07, O8 −0.07, F2 0.03 μB. This calculation leaves out the U, so its moments and gap differ from the ground state's. The net spin moment gives μ₀M = 0.61 T.", "The easiest direction comes out as [−0.18 −0.81 1]. Spins along [1 −0.68 −0.22] cost 0.0199 meV per magnetic atom more, and along [1 0.76 0.37], the hardest, 0.0335. The barrier between the first two is K = 0.100 MJ/m³, to within about 0.011 from the k-points and their smearing.", "Orbital moments within atomic spheres, in second variation, with the spins along [−0.18 −0.81 1] and then along [1 −0.68 −0.22], and positive where parallel to the atom's spin: V1 −0.025 and −0.037; V2 −0.024 and −0.035; V3 −0.040 and −0.034; V4 −0.038 and −0.023; V5 −0.028 and −0.025; V6 −0.019 and −0.026 μB.", "The remaining notes are on the crystal's structure and ground state.", "Another structure of this formula, one from the Materials Project in space group Pmn2_1, lies 26 meV per atom below the crystal."]}, "run_times": {"this_property": ["r²SCAN single point with force-theorem magnetic anisotropy, 3 runs (18 atoms, spin-polarised): from 4.0 min (192 k-points) to 14 min (192 k-points, 1,536-point k-mesh for the non-self-consistent bands) on 16 vCPUs (Intel Xeon), summing to 25 min.", "pymatgen, Ewald sums of magnetic dipoles: 1 s on 4 vCPUs (AMD EPYC).", "Together these used 6.8 vCPU-hours."]}}